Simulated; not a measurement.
{"formula": "Zr2FeP", "space_group": "Amm2", "property": "magnetocrystalline anisotropy and orbital moments", "method": {"name": "r²SCAN with spin–orbit coupling, in the projected form, by second variation, summed by tetrahedra", "program": "dft", "known_error": "On 20 ferromagnetic metals in our tests, given their measured structures and orders, it had the measured easy direction for 16 and the anisotropy constant within a factor of two for 10, but another order can reverse its sign. r²SCAN has no unique form for spins that can tilt. On 60 random magnets with small cells, in the DFT code but with smearing, older PAW data and coarser k-meshes, the spin–orbit part in its multicollinear form, which we trust less, differed from the projected form's by a median of 21%, and had the other sign for 6. In the projected form, second variation came within 10% of self-consistent runs for 56 of the 58 of those that had both."}, "notes": ["The anisotropy is for 0 K, and includes the dipolar energy. We haven't tested the orbital moments against measurements.", "An element's sites are numbered as they come in the structure.", "The remaining notes are on the crystal's structure and ground state.", "r²SCAN puts the magnetic metals Cr, Fe and Co too low in energy beside many of their compounds, so one that has been made can seem unstable, most of all where that element is among its competing phases.", "r²SCAN can give a metal moments that are too large, or that the real one lacks, and can choose the wrong order."], "caution": "Some of these results are doubtful; see the notes after them.", "values": {"anisotropy_constant_MJ_per_m3": 0.041, "anisotropy_energy_meV_per_magnetic_atom": 0.017, "easy_axis": "a", "hard_axis": "b", "direction_is_clear_of_the_k_point_error": false, "orbital_moments_μB": {"spins along a": {"Zr1": -0.004, "Zr2": -0.007, "Fe": 0.054}, "spins along c": {"Zr1": -0.005, "Zr2": -0.015, "Fe": 0.053}}}, "structure": {"cell": {"a": 3.77, "b": 3.629, "c": 9.958}, "sites": [["Zr", "2a", 0, 0, 0], ["Zr", "2b", 0.5, 0, 0.2869], ["Fe", "2a", 0, 0, 0.7223], ["P", "2b", 0.5, 0, 0.5701]], "relaxed_in": "r²SCAN", "starting_structure": "a calculated one from the Alexandria database"}, "ground_state": {"method": "r²SCAN", "program": "dft", "energy_above_hull_meV_per_atom": 92, "magnetic_order": "antiferromagnetic"}, "notes_on_the_results": {"notes": ["In the calculated order, spins are parallel out to 5.23 Å, and opposed in all of the Fe–Fe pairs at 5.30 Å and in all at 6.50 Å. The real crystal's pattern can be another.", "Spin–orbit coupling is added to the collinear state by second variation. In r²SCAN the spin moments within atomic spheres are Zr1 ±0.06, Zr2 ±0.23, Fe ±2.17 μB.", "The easiest direction comes out as a. Spins along c cost 0.0174 meV per magnetic atom more, and along b, the hardest, 0.2460. The barrier between the first two is K = 0.041 MJ/m³, to within about 0.027 from the k-points and how they are summed. K is too near its error, so which direction is easier isn't settled.", "In meV per magnetic atom, the energy along c less that along a is made of −0.0009 from spin–orbit coupling in second variation with smearing, +0.0031 from removing the smearing and +0.0152 from the dipolar fields between the atoms (without a sample's shape). Half the change in each element's spin–orbit energy is Zr +0.0408, Fe −0.0385, P −0.0032. That splits what two elements cause together equally between them, and would add up to the first part if second order were exact. The shares leave out what removing the smearing adds, so they are at best a rough guide to which element causes the anisotropy.", "Orbital moments are means over a site's atoms, projected on orthogonalised (Löwdin) atomic orbitals, in second variation, and positive where parallel to the atom's spin.", "The elements' parts nearly cancel, so second variation may be far off a self-consistent result.", "The dipolar part is summed over the spin density of the run without spin–orbit coupling. It leaves out each atom's field on itself, taking an atom to be all the points that lie nearest to it. With touching spheres as the atoms, it would be +0.0155 meV per magnetic atom, in place of +0.0152.", "In its projected form, r²SCAN sees the spin density only along the direction that is being tested, so a tilt of the spins away from that direction has no exchange field.", "The finest k-mesh has 2,592 points. The directions' energies are summed on it by tetrahedra, which have no smearing but converge more slowly with the k-mesh. The density, the spin and orbital moments and the elements' shares have a Gaussian smearing of 0.1 eV. The PAW data and the cutoff, of 561 eV, are the defaults of the DFT code."]}, "run_times": {"this_property": ["r²SCAN single point (8 atoms, 324 k-points, spin-polarised): 29 s on 4 vCPUs (Intel Xeon).", "NumPy and SciPy, dipolar sum over the spin density: 3 s on 4 vCPUs (Intel Xeon).", "r²SCAN single point with force-theorem magnetic anisotropy, continued from the converged state (8 atoms, 324 k-points, 2,592-point k-mesh for the non-self-consistent bands, spin-polarised): 6.2 min on 4 vCPUs (Intel Xeon).", "Together these used 27 vCPU-minutes."]}}